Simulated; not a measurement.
{"formula": "CuGaSeS", "space_group": "I2_12_12_1", "property": "quasiparticle band gap", "method": {"name": "G₀W₀ from r²SCAN with the DFT code's correction for the incomplete basis, without phonons or spin–orbit coupling, but for the values that name the coupling", "program": "The DFT code, with the basis correction from", "known_error": "In our tests on 40 compounds of Cu, G₀W₀ from r²SCAN with the basis correction and the self-energy's diagonal alone missed 26 measured band gaps by 0.3 eV on average (by 14% in the median) and by 0.8 at worst, and was too wide in 6 and too narrow in 20. It lay from 0.19 eV below to 0.78 eV above the 14 measured optical gaps, which excitons can lower, and differed from them by 7% in the median. Spin–orbit coupling was included in those tests."}, "notes": ["For the gap with spin–orbit coupling, each band edge is moved as the coupling moves it in r²SCAN."], "structure": {"cell": {"a": 5.437, "b": 5.477, "c": 10.821}, "sites": [["Cu", "4c", 0, 0.25, 0.1101], ["Ga", "4c", 0, 0.25, 0.6216], ["Se", "4a", 0.7593, 0, 0.25], ["S", "4b", 0.25, 0.9949, 0]], "relaxed_in": "r²SCAN", "starting_structure": "a calculated one from the Materials Project"}, "values": {"band_gap_eV": 1.75, "gap_type": "direct", "valence_top_at": "Γ", "conduction_bottom_at": "Γ", "least_direct_gap_eV": 1.75, "numerical_error_eV": 0.25, "quasiparticle_weight_at_valence_top": 0.71, "quasiparticle_weight_at_conduction_bottom": 0.78, "gap_between_the_same_states_in_r²SCAN_eV": 0.91, "gap_between_the_same_states_with_bare_exchange_eV": 9.8, "band_gap_with_spin_orbit_eV": 1.74, "least_direct_gap_with_spin_orbit_eV": 1.74}, "measured": ["Measured on CuGaSSe (I-42d): band gap 2.08 eV (experimental value quoted from Samanta).", "Measured on CuGaSSe (I-42d): optical gap 1.92 eV (absorption).", "Measured on CuGaSSe (I-42d): optical gap 1.92 eV (temperature not clearly stated, probably 77 K, absorption)."], "ground_state": {"method": "r²SCAN", "program": "dft", "energy_above_hull_meV_per_atom": 8, "band_gap_eV": 0.91, "magnetic_order": "none"}, "notes_on_the_results": {"notes": ["On 75 k-points, with the screening and the empty bands cut off at 100 eV, G₀W₀'s gap is an unconverged 1.32 eV between the final edge states. Extrapolating the mesh, from 32 and 75 points, changes that by +0.04 eV. The DFT code's own correction for the incomplete basis, taken from two further runs on that finer mesh, one without it and one with it and with the program's own choice of bands and screening cutoff, changes it by +0.38 eV. The numerical error is about ±0.25 eV, mostly from the basis. The basis's share of that error isn't measured for this crystal, but is taken as 40% of the correction, and at least 0.25 eV.", "The compact d levels of Cu converge very slowly with the basis in GW, so where they form a band edge, the gap rests on the DFT code's correction for that basis, and may be off by a few tenths of an eV.", "Spin–orbit coupling changes r²SCAN's gap by under 0.02 eV.", "As is usual, this G₀W₀ takes only the self-energy's diagonal, and linearises the quasiparticle equation. The weights Z are from the runs without the basis correction.", "The DFT code gives the quasiparticle levels and their correction for the basis, and our own scripts extrapolate them in k-points and interpolate them onto a denser mesh of k-points."]}, "run_times": {"this_property": ["G₀W₀@r²SCAN quasiparticle energies with their ground state (8 atoms, 32 k-points, 420 bands, 100 eV screening cutoff): 34 s on 4 vCPUs (AMD EPYC).", "G₀W₀@r²SCAN quasiparticle energies with their ground state (8 atoms, 75 k-points, 420 bands, 100 eV screening cutoff): 30 s on 16 vCPUs (AMD EPYC).", "r²SCAN single point with band energies (8 atoms, 128 k-points, bands at 21 k-points): 12 s on 4 vCPUs (AMD EPYC).", "G₀W₀@r²SCAN quasiparticle energies without the basis correction, with their ground state (8 atoms, 75 k-points, 420 bands, 100 eV screening cutoff): 53 s on 4 vCPUs (Intel Xeon).", "G₀W₀@r²SCAN quasiparticle energies with the basis correction, with their ground state (8 atoms, 75 k-points, 277 bands, 100 eV screening cutoff): 57 s on 4 vCPUs (Intel Xeon).", "r²SCAN+SOC single point with band energies (8 atoms, 96 k-points, with a search for the band edges over many further k-points): 19 s on 16 vCPUs (AMD EPYC).", "Together these used 23 vCPU-minutes."]}}